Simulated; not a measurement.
{"series": "Responses to fields and strains: Fluorite oxides with 1 Ta on cation sites and 1 N on anion sites, in a cell of 32 formula units, stress-free", "what_changes": "the host", "about": "These values are gathered from the members' own records, and the series may have further members that aren't given here. A pair of members is compared in the methods that have both. The methods disagree on it if two put it in opposite orders, each by more than any stated margin, and it's otherwise too close to tell if one is within that margin. Signs are counted likewise. A percentage is null where the mean size is within the margin. Agreement between methods doesn't show that they're right.", "quantities": [{"quantity": "the polar phase's mean static permittivity", "methods_and_checks": ["DFT, for one domain at 0 K, from structures that the learned potential PET-MAD proposed. Each functional has its own relaxations. Against measurements, the static permittivity of stress-free cells in r²SCAN+rVV10 had errors of −31 to +145% (8 values) in HfO2 and its alloys and −11 to +27% (6 values) in ZrO2 and its alloys."], "members": [{"member": "Hf0.5Zr0.5O2", "r²SCAN+rVV10": 23.3, "r²SCAN": 24.1, "PBEsol": 24.7, "LDA": 23.2, "HSE06": 23.1}, {"member": "HfO2", "r²SCAN+rVV10": 21.4, "r²SCAN": 22.1, "PBEsol": 22.7, "LDA": 21.5, "HSE06": 21.2}, {"member": "ZrO2", "r²SCAN+rVV10": 25.4, "r²SCAN": 26.3, "PBEsol": 26.7, "LDA": 24.9, "HSE06": 25.1}], "agreement": {"margin": 0.2, "all methods": {"on_each_member's_sign": {"agree": 3, "disagree": 0}, "on_each_pair's_order": {"agree": 3, "disagree": 0}}, "r²SCAN against r²SCAN+rVV10": {"on_each_member's_sign": {"agree": 3, "disagree": 0}, "on_each_pair's_order": {"agree": 3, "disagree": 0}, "mean_difference": 0.8, "mean_absolute_difference_as_percent_of_the_mean_size": 3.4, "mean_absolute_difference_in_changes_between_members_as_percent_of_their_mean_size": 5.0}, "PBEsol against r²SCAN+rVV10": {"on_each_member's_sign": {"agree": 3, "disagree": 0}, "on_each_pair's_order": {"agree": 3, "disagree": 0}, "mean_difference": 1.33, "mean_absolute_difference_as_percent_of_the_mean_size": 5.7, "mean_absolute_difference_in_changes_between_members_as_percent_of_their_mean_size": 2.5}, "LDA against r²SCAN+rVV10": {"on_each_member's_sign": {"agree": 3, "disagree": 0}, "on_each_pair's_order": {"agree": 3, "disagree": 0}, "mean_difference": -0.167, "mean_absolute_difference_as_percent_of_the_mean_size": 1.0, "mean_absolute_difference_in_changes_between_members_as_percent_of_their_mean_size": 15.0}, "HSE06 against r²SCAN+rVV10": {"on_each_member's_sign": {"agree": 3, "disagree": 0}, "on_each_pair's_order": {"agree": 3, "disagree": 0}, "mean_difference": -0.233, "mean_absolute_difference_as_percent_of_the_mean_size": 1.0, "mean_absolute_difference_in_changes_between_members_as_percent_of_their_mean_size": 2.5}}}, {"quantity": "the polar phase's e33, in C/m²", "methods_and_checks": ["DFT, for one domain at 0 K, from structures that the learned potential PET-MAD proposed. Each functional has its own relaxations. Signs are for an axis along the polarisation, as counted from the fluorite structure. This quantity wasn't checked against measurements in HfO2 or ZrO2."], "members": [{"member": "Hf0.5Zr0.5O2", "r²SCAN+rVV10": -1.48, "r²SCAN": -1.36, "PBEsol": -1.4, "LDA": -1.56, "HSE06": -1.34}, {"member": "HfO2", "r²SCAN+rVV10": -1.36, "r²SCAN": -1.25, "PBEsol": -1.29, "LDA": -1.42, "HSE06": -1.28}, {"member": "ZrO2", "r²SCAN+rVV10": -1.62, "r²SCAN": -1.47, "PBEsol": -1.51, "LDA": -1.71, "HSE06": -1.41}], "agreement": {"margin": 0.015, "all methods": {"on_each_member's_sign": {"agree": 3, "disagree": 0}, "on_each_pair's_order": {"agree": 3, "disagree": 0}}, "r²SCAN against r²SCAN+rVV10": {"on_each_member's_sign": {"agree": 3, "disagree": 0}, "on_each_pair's_order": {"agree": 3, "disagree": 0}, "mean_difference": 0.127, "mean_absolute_difference_as_percent_of_the_mean_size": 8.5, "mean_absolute_difference_in_changes_between_members_as_percent_of_their_mean_size": 15.4}, "PBEsol against r²SCAN+rVV10": {"on_each_member's_sign": {"agree": 3, "disagree": 0}, "on_each_pair's_order": {"agree": 3, "disagree": 0}, "mean_difference": 0.0867, "mean_absolute_difference_as_percent_of_the_mean_size": 5.8, "mean_absolute_difference_in_changes_between_members_as_percent_of_their_mean_size": 15.4}, "LDA against r²SCAN+rVV10": {"on_each_member's_sign": {"agree": 3, "disagree": 0}, "on_each_pair's_order": {"agree": 3, "disagree": 0}, "mean_difference": -0.0767, "mean_absolute_difference_as_percent_of_the_mean_size": 5.2, "mean_absolute_difference_in_changes_between_members_as_percent_of_their_mean_size": 11.5}, "HSE06 against r²SCAN+rVV10": {"on_each_member's_sign": {"agree": 3, "disagree": 0}, "on_each_pair's_order": {"agree": 3, "disagree": 0}, "mean_difference": 0.143, "mean_absolute_difference_as_percent_of_the_mean_size": 9.6, "mean_absolute_difference_in_changes_between_members_as_percent_of_their_mean_size": 50.0}}}, {"quantity": "the polar phase's d33 with its plane clamped, in pm/V", "methods_and_checks": ["DFT, for one domain at 0 K, from structures that the learned potential PET-MAD proposed. Each functional has its own relaxations. Signs are for an axis along the polarisation, as counted from the fluorite structure. This quantity wasn't checked against measurements in HfO2 or ZrO2."], "members": [{"member": "Hf0.5Zr0.5O2", "r²SCAN+rVV10": -3.75, "r²SCAN": -3.4, "PBEsol": -3.67, "LDA": -3.96, "HSE06": -3.28}, {"member": "HfO2", "r²SCAN+rVV10": -3.3, "r²SCAN": -3.02, "PBEsol": -3.28, "LDA": -3.46, "HSE06": -3.05}, {"member": "ZrO2", "r²SCAN+rVV10": -4.27, "r²SCAN": -3.83, "PBEsol": -4.1, "LDA": -4.51, "HSE06": -3.51}], "agreement": {"margin": 0.05, "all methods": {"on_each_member's_sign": {"agree": 3, "disagree": 0}, "on_each_pair's_order": {"agree": 3, "disagree": 0}}, "r²SCAN against r²SCAN+rVV10": {"on_each_member's_sign": {"agree": 3, "disagree": 0}, "on_each_pair's_order": {"agree": 3, "disagree": 0}, "mean_difference": 0.357, "mean_absolute_difference_as_percent_of_the_mean_size": 9.5, "mean_absolute_difference_in_changes_between_members_as_percent_of_their_mean_size": 16.5}, "PBEsol against r²SCAN+rVV10": {"on_each_member's_sign": {"agree": 3, "disagree": 0}, "on_each_pair's_order": {"agree": 3, "disagree": 0}, "mean_difference": 0.09, "mean_absolute_difference_as_percent_of_the_mean_size": 2.4, "mean_absolute_difference_in_changes_between_members_as_percent_of_their_mean_size": 15.5}, "LDA against r²SCAN+rVV10": {"on_each_member's_sign": {"agree": 3, "disagree": 0}, "on_each_pair's_order": {"agree": 3, "disagree": 0}, "mean_difference": -0.203, "mean_absolute_difference_as_percent_of_the_mean_size": 5.4, "mean_absolute_difference_in_changes_between_members_as_percent_of_their_mean_size": 8.2}, "HSE06 against r²SCAN+rVV10": {"on_each_member's_sign": {"agree": 3, "disagree": 0}, "on_each_pair's_order": {"agree": 3, "disagree": 0}, "mean_difference": 0.493, "mean_absolute_difference_as_percent_of_the_mean_size": 13.1, "mean_absolute_difference_in_changes_between_members_as_percent_of_their_mean_size": 52.6}}}, {"quantity": "the tetragonal phase's mean static permittivity", "methods_and_checks": ["DFT, for one domain at 0 K, from structures that the learned potential PET-MAD proposed. Each functional has its own relaxations. Against measurements, the static permittivity of stress-free cells in r²SCAN+rVV10 had errors of −31 to +145% (8 values) in HfO2 and its alloys and −11 to +27% (6 values) in ZrO2 and its alloys."], "members": [{"member": "Hf0.5Zr0.5O2", "r²SCAN+rVV10": 66.2, "r²SCAN": 77.6, "PBEsol": 69.5, "LDA": 47.6, "HSE06": 68.1}, {"member": "HfO2", "note": "In r²SCAN+rVV10, r²SCAN, PBEsol and HSE06 the tetragonal cell has distorted with the cell's own period, and only 26 to 48% of the Hf and Zr that could have eight bonds keep them. That can halve its permittivity. The other methods are in a less distorted form. In r²SCAN+rVV10 the tetragonal cell would deform if it were wholly free, so its permittivity is only that of a held cell. The other methods weren't tested for that. The tetragonal phase's atoms moved further after its cell was relaxed, which leaves a stress of 0.9 GPa in r²SCAN+rVV10.", "PBEsol": 29.3, "LDA": 58.0, "HSE06": 26.4}, {"member": "ZrO2", "r²SCAN+rVV10": 52.0, "r²SCAN": 58.5, "PBEsol": 54.7, "LDA": 41.4, "HSE06": 55.5}]}, {"quantity": "the monoclinic phase's mean static permittivity", "methods_and_checks": ["DFT, for one domain at 0 K, from structures that the learned potential PET-MAD proposed. Each functional has its own relaxations. Against measurements, the static permittivity of stress-free cells in r²SCAN+rVV10 had errors of −31 to +145% (8 values) in HfO2 and its alloys and −11 to +27% (6 values) in ZrO2 and its alloys."], "members": [{"member": "Hf0.5Zr0.5O2", "r²SCAN+rVV10": 18.7, "r²SCAN": 19.1, "PBEsol": 19.6, "LDA": 18.7, "HSE06": 18.3}, {"member": "HfO2", "r²SCAN+rVV10": 17.7, "r²SCAN": 18.0, "PBEsol": 18.6, "LDA": 17.8, "HSE06": 17.3}, {"member": "ZrO2", "r²SCAN+rVV10": 20.1, "r²SCAN": 20.4, "PBEsol": 20.9, "LDA": 19.8, "HSE06": 19.6}], "agreement": {"margin": 0.2, "all methods": {"on_each_member's_sign": {"agree": 3, "disagree": 0}, "on_each_pair's_order": {"agree": 3, "disagree": 0}}, "r²SCAN against r²SCAN+rVV10": {"on_each_member's_sign": {"agree": 3, "disagree": 0}, "on_each_pair's_order": {"agree": 3, "disagree": 0}, "mean_difference": 0.333, "mean_absolute_difference_as_percent_of_the_mean_size": 1.8, "mean_absolute_difference_in_changes_between_members_as_percent_of_their_mean_size": 4.2}, "PBEsol against r²SCAN+rVV10": {"on_each_member's_sign": {"agree": 3, "disagree": 0}, "on_each_pair's_order": {"agree": 3, "disagree": 0}, "mean_difference": 0.867, "mean_absolute_difference_as_percent_of_the_mean_size": 4.6, "mean_absolute_difference_in_changes_between_members_as_percent_of_their_mean_size": 4.2}, "LDA against r²SCAN+rVV10": {"on_each_member's_sign": {"agree": 3, "disagree": 0}, "on_each_pair's_order": {"agree": 3, "disagree": 0}, "mean_difference": -0.0667, "mean_absolute_difference_as_percent_of_the_mean_size": 0.7, "mean_absolute_difference_in_changes_between_members_as_percent_of_their_mean_size": 16.7}, "HSE06 against r²SCAN+rVV10": {"on_each_member's_sign": {"agree": 3, "disagree": 0}, "on_each_pair's_order": {"agree": 3, "disagree": 0}, "mean_difference": -0.433, "mean_absolute_difference_as_percent_of_the_mean_size": 2.3, "mean_absolute_difference_in_changes_between_members_as_percent_of_their_mean_size": 4.2}}}]}